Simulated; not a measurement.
{"formula": "LaAu3F12", "space_group": "R-3c", "property": "Mössbauer parameters", "of": {"nucleus": "197Au"}, "method": {"name": "r²SCAN", "program": "dft", "known_error": "Those of linear gold(I) were 11 to 38% too small, and those of square-planar gold(III) up to 1.9 mm/s off, most of all where the measured one is near zero."}, "notes": ["Spin–orbit coupling is left out, which can move the gradients at and beside Au. In our tests it moved some heavy elements' by next to nothing, and Bi's in Bi₂Se₃ by over half.", "The remaining notes are on the crystal's structure and ground state.", "In our tests on compounds of Rh, Ir, Pd, Pt or Au with oxygen or a halogen, the gap in r²SCAN was typically 30 to 50% narrower than HSE06's, which may itself be too wide.", "With spin–orbit coupling a gap in r²SCAN is usually too narrow, so it needn't be nearer the real one than the gap without."], "caution": "The crystal's structure or ground state is in some doubt; see the notes after the results.", "structure": {"cell": {"a": 10.627, "c": 16.326}, "sites": [["La", "6a", 0, 0, 0.25], ["Au", "18e", 0.412, 0, 0.25], ["F", "18e", 0.2284, 0, 0.25], ["F", "18e", 0.5913, 0, 0.25], ["F", "36f", 0.0143, 0.1628, 0.8612]], "relaxed_in": "r²SCAN", "starting_structure": "a measured one from the Crystallography Open Database"}, "values": {"sites": {"Au": {"isomer_shift_mm_per_s": null, "quadrupole_splitting_mm_per_s": -2.06, "Vzz_1e21_V_per_m2": -19.3, "asymmetry": 0.14, "Vzz_axis": "at 90° to its shortest bond (to F)"}}}, "ground_state": {"method": "r²SCAN", "program": "dft", "energy_above_hull_meV_per_atom": 0, "magnetic_order": "none"}, "notes_on_the_results": {"notes": ["The parameters are for atoms at rest. Velocities are for the γ ray of 77.3 keV. The splitting has the sign of eQVzz, for the ground level's tabulated quadrupole moment Q of +547 mb (Stone, IAEA, INDC(NDS)-0833, 2021).", "At Au the isomer shift comes out as −0.62 mm/s.", "By Löwdin's projections in the DFT code, Au's d orbitals hold 8.80 electrons, and dxy + dx²−y² − (dxz + dyz)/2 − dz² is −0.91, with z along the axis of Vzz. These counts move charge from anions to cations, so they compare only between sites with like neighbours, and to about 0.03 electron. A positive imbalance makes Vzz more positive, but uneven p orbitals, which aren't counted, often outweigh it.", "The isomer shift is against a source in Pt, from the density at the nucleus by a straight line that is fitted to the measured shifts of 12 sites. It misses those by nearly a fifth of their range, so the shift isn't given as a value.", "The remaining notes are on the crystal's structure and ground state.", "The ground state's band edges weren't searched for again with spin–orbit coupling, so its gap with that may be too wide."]}, "run_times": {"this_property": ["r²SCAN single point with electric field gradients (32 atoms, 80 k-points): 25 s on 4 vCPUs (Intel Xeon).", "r²SCAN single point (32 atoms, 80 k-points): 11 s on 16 vCPUs (AMD EPYC).", "Together these used 4.6 vCPU-minutes."]}}